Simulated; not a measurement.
{"formula": "WO3", "space_group": "P4/ncc", "property": "vacancy", "of": {"defect": "O vacancy", "site": ["O", "4c", 0.25, 0.25, 0.4953], "charge": 0}, "method": {"name": "r²SCAN supercell, relaxed in a fixed cell", "program": "dft", "known_error": "In 25 pure metals the vacancy's energy was 0.3 eV from the measured one on average and up to 1.1 eV off, and O's in twelve oxides 0.8 eV and up to 1.9; no alloy or metallic compound was checked, and of magnetic compounds only two oxides, whose O vacancies were 0.3 and 0.9 eV too high."}, "notes": ["It is in a supercell of 64 atoms that repeats every 10.4 Å.", "In the compound the chemical potential of O is at most its element's, and wherever it is lower, the vacancy costs less by as much.", "This functional tends to spread electrons that may really be localised, with a distortion and a deep level, and no starting structure was made to localise a single one.", "Only the neutral defect was calculated, though in a crystal with a gap a charged one may cost less.", "An element's sites are numbered in the order in which the structure lists them.", "The values leave out spin–orbit coupling.", "The remaining notes are on the crystal's structure and ground state.", "The gap in r²SCAN is typically 20 to 30% too narrow, by our tests."], "caution": "Some of these results are doubtful; see the notes after them.", "values": {"formation_energy_with_its_atom_put_in_its_element_eV": 2.5, "the_same_with_no_atom_moved_eV": 5.23, "element_as": "O₂ molecules", "change_of_net_moment_muB": 0.0}, "structure": {"origin_choice": 2, "cell": {"a": 5.221, "c": 7.947}, "sites": [["W", "4c", 0.25, 0.25, 0.2141], ["O", "4c", 0.25, 0.25, 0.4953], ["O", "8f", 0.0441, 0.9559, 0.25]], "relaxed_in": "r²SCAN", "starting_structure": "a calculated one from the Materials Project"}, "ground_state": {"method": "r²SCAN", "program": "dft", "energy_above_hull_meV_per_atom": 5, "magnetic_order": "none"}, "notes_on_the_results": {"notes": ["Of the sites that DFT relaxed, the cheapest is O1.", "Relaxing moves the nearest atom, W, by 0.66 Å outwards. The only distance that shortens by 0.4 Å or more, to under 3.6 Å, is O–W, from 2.23 to 1.75 Å.", "The crystal's gap in r²SCAN is 1.53 eV, and the vacancy leaves 2.0 electrons in the conduction band or near it. Electrons or holes crowd the band of so small a cell, and an estimate of that, 0.89 eV, has been taken off the energy. Even so, the vacancy's energy can lie 0.5 eV from a lone one's.", "A learned potential (PET-OMat) gave DFT its first guess, and found no other low minimum by pushing the atoms around this vacancy. From the undistorted crystal, DFT reached the same energy. A further site was relaxed only with that potential, which puts O2 higher, though it can misrank them.", "The remaining notes are on the crystal's structure and ground state.", "The crystal lies 5 meV per atom above another structure of this formula, a measured one (COD 2106293) in space group P-1."]}, "run_times": {"this_property": ["The learned potential PET-OMat, relaxations of a supercell with a vacancy (63 atoms, 2 defect positions): 2.3 min on 16 vCPUs (AMD EPYC).", "r²SCAN relaxation in a fixed cell, 3 runs (2×2×2 k-mesh): from 17 s (63 atoms, 6 steps) to 18 s (64 atoms, 7 steps) on 16 vCPUs (AMD EPYC), summing to 53 s.", "r²SCAN single point, 5 runs (63 atoms): from 16 s (16 k-points) to 22 s (2×2×2 k-mesh, spin-polarised) on 16 vCPUs (AMD EPYC), summing to 94 s.", "r²SCAN single point, 5 runs: from 8 s (16 atoms, 32 k-points) to 77 s (63 atoms, 2×2×2 k-mesh, spin-polarised) on 4 vCPUs, summing to 3.0 min.", "Together these used 87 vCPU-minutes.", "Its runs, timed or not, include those on the perfect crystal, but not any shared ones behind its element's energy."]}}